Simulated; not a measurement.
{"material": "amorphous Bi₂₅Ga₁₅Te₆₀ oxide", "family": "optical oxide films and glasses", "design": {"base": "Te", "second": "Ga", "second_percent": 15, "third": "Bi", "third_percent": 25, "fourth": null, "fourth_percent": 0}, "nominal_atomic_percent": {"Bi": 8.93, "Ga": 5.36, "O": 64.29, "Te": 21.43}, "method": "One cell of this glass, which learned potentials quenched from the melt and DFT then relaxed. One cell's values scatter about the glass's. Springs kept the hot anions from pairing. So fast a quench leaves more disorder than a real glass has, and the composition may really crystallise or unmix. VASP then calculated the cells in r²SCAN+rVV10 at one k-point, without spin. A cell counts as relaxed if no force is over 0.15 eV/Å. A learned potential proposes how the ions follow a strain or a field, and directions in which it slides are pinned. That can leave one cell's modulus a fifth too high. The moduli are Voigt's averages, an upper bound. Neighbours are counted within 1.32 times the cation's usual distance to its three nearest anions, and their means are over the cations. The mean bond length averages each kind of bond's median. The formation energy is from the elements' crystals and molecules, whose runs had their own cutoff and k-meshes, with no correction. The electrons' responses are plain r²SCAN's. The spectrum is of independent electrons on a finer mesh, with the empty bands raised by HSE06's shift. Tauc's line is fitted where α is 30,000 to 200,000 per cm, and no gap is given where it ends well below the cells' lowest transitions. The index is at 633 nm, from ε∞ in a finite field, with that spectrum's dispersion.", "check_against_measurements": {"summary": "Against measurements on dense films and bulk glasses of oxides and oxynitrides, this method's mean error, and its root-mean-square error in a change, were: density 1% low and 5% (45 cases); Young's modulus 18% low and 21% (29 cases); index 1% high and 3% (34 cases); dielectric constant κ 3% low and 37% (76 cases); Tauc gap 13% low and 23% (31 cases, and 1 with no value). Over amorphous materials of all sorts, they were 1% high and 2% for 50 bond lengths, and 1% high and 13% for 53 coordination numbers. No formation energy or thermal conductivity was compared.", "properties": {"density": {"bar": "met", "least_change_taken_as_resolved": "12%"}, "Young's modulus": {"bar": "missed, with an error in a change of 21% (23% among films), against a bar of 11% and 64% for predicting no change", "least_change_taken_as_resolved": "26%"}, "refractive index": {"bar": "missed, with an error in a change of 4.1% among films, against a bar of 3.5% and 19% for predicting no change", "least_change_taken_as_resolved": "7%"}, "dielectric constant κ": {"bar": "missed, with an error in a change of 37% (45% among films), against a bar of 15% and 90% for predicting no change", "least_change_taken_as_resolved": "57%"}, "Tauc gap": {"bar": "missed, with an error in a change of 23%, against a bar of 9% and 39% for predicting no change", "least_change_taken_as_resolved": "26%"}, "mean bond length": {"bar": "missed, with an error in a change of 2.7% among films, against a bar of 2% and 22% for predicting no change", "least_change_taken_as_resolved": "4%"}, "mean coordination number": {"bar": "missed, with an error in a change of 13% (15% among films), against a bar of 10% and 69% for predicting no change", "least_change_taken_as_resolved": "17%"}}}, "atoms_in_the_cell": {"Bi": 9, "Ga": 5, "O": 63, "Te": 21}, "density_g_per_cm3": 6.403, "youngs_modulus_gpa": 50.926, "mean_coordination": 4.514, "mean_bond_length_angstrom": 2.059, "formation_energy_ev_per_atom": -1.3, "bulk_modulus_gpa": 33.433, "shear_modulus_gpa": 20.434, "failures": [], "structure_from_the_learned_potential": {"cubic_cell_side_angstrom": 11.533, "positions_angstrom": {"Bi": [[8.576, 0.028, 1.186], [6.929, 4.949, 6.034], [9.191, 2.201, 4.714], [2.75, 3.365, 8.851], [7.147, 10.772, 5.596], [9.868, 5.636, 3.996], [5.187, 1.115, 10.856], [8.128, 4.837, 9.763], [3.946, 8.331, 5.547]], "Ga": [[7.785, 3.785, 1.207], [1.057, 1.298, 3.407], [6.807, 7.679, 4.398], [10.626, 3.174, 1.956], [11.485, 5.975, 10.662]], "O": [[6.167, 7.221, 2.642], [2.487, 5.503, 8.43], [6.323, 5.953, 9.153], [4.365, 10.824, 6.837], [3.759, 8.418, 7.829], [1.074, 8.602, 1.3], [2.276, 2.899, 3.232], [9.659, 2.342, 0.554], [10.777, 4.262, 10.69], [6.154, 4.363, 2.069], [9.643, 9.536, 0.946], [1.679, 10.103, 7.033], [3.811, 3.355, 6.954], [11.116, 11.513, 2.936], [2.215, 5.441, 3.141], [5.623, 7.105, 5.715], [5.517, 1.532, 7.976], [5.134, 0.511, 1.319], [10.856, 2.347, 6.273], [7.323, 10.503, 8.097], [0.511, 4.989, 6.479], [2.99, 1.227, 11.066], [3.191, 8.039, 3.135], [10.278, 7.26, 11.307], [7.45, 3.555, 8.022], [5.954, 9.383, 4.261], [2.338, 0.336, 2.372], [7.375, 11.396, 10.859], [0.131, 4.736, 1.852], [5.824, 0.331, 3.764], [10.199, 0.019, 10.91], [8.264, 6.316, 7.297], [0.78, 2.377, 1.105], [5.548, 6.458, 0.227], [9.539, 2.386, 9.157], [10.79, 10.842, 5.784], [9.466, 7.29, 2.554], [2.707, 1.114, 7.704], [2.671, 6.464, 5.641], [1.005, 9.454, 4.083], [9.047, 3.948, 2.673], [7.264, 3.392, 10.979], [6.999, 10.026, 1.756], [6.675, 2.762, 4.669], [8.197, 1.247, 6.695], [8.097, 8.701, 5.592], [8.98, 9.228, 9.794], [3.114, 10.103, 0.368], [11.324, 6.281, 8.813], [4.657, 4.889, 4.181], [10.501, 7.277, 5.771], [7.262, 2.046, 2.016], [11.138, 2.493, 3.595], [9.052, 4.174, 5.616], [5.107, 10.731, 9.825], [0.572, 3.089, 8.487], [7.844, 6.135, 4.448], [4.275, 4.319, 10.34], [1.602, 6.285, 11.38], [1.676, 8.661, 9.933], [1.642, 0.782, 5.146], [8.703, 11.108, 4.118], [8.371, 5.52, 0.539]], "Te": [[2.46, 8.108, 11.51], [5.319, 10.428, 2.464], [1.878, 3.977, 1.672], [6.911, 9.847, 9.778], [5.724, 2.276, 3.123], [1.204, 6.527, 7.507], [9.212, 7.888, 6.975], [10.689, 3.83, 7.418], [10.472, 10.115, 3.999], [7.564, 1.692, 8.388], [5.005, 5.88, 2.089], [0.732, 0.261, 6.702], [2.879, 4.697, 4.793], [1.915, 0.034, 0.57], [10.519, 9.669, 10.776], [4.228, 1.435, 6.573], [4.702, 6.107, 10.052], [10.872, 2.325, 10.544], [8.671, 7.386, 0.874], [3.251, 10.168, 8.306], [1.342, 7.861, 3.126]]}}, "structure_relaxed_by_dft": {"cubic_cell_side_angstrom": 11.534, "positions_angstrom": {"Bi": [[8.561, 0.035, 1.168], [6.933, 4.947, 6.036], [9.191, 2.198, 4.677], [2.737, 3.339, 8.886], [7.145, 10.771, 5.625], [9.896, 5.645, 4.011], [5.223, 1.118, 10.862], [8.167, 4.77, 9.78], [3.953, 8.323, 5.548]], "Ga": [[7.774, 3.792, 1.244], [1.072, 1.337, 3.404], [6.813, 7.677, 4.395], [10.637, 3.201, 1.936], [11.491, 5.963, 10.692]], "O": [[6.154, 7.211, 2.645], [2.475, 5.487, 8.425], [6.368, 5.924, 9.188], [4.346, 10.841, 6.8], [3.761, 8.448, 7.829], [1.104, 8.618, 1.287], [2.296, 2.925, 3.236], [9.677, 2.324, 0.553], [10.78, 4.24, 10.693], [6.144, 4.362, 2.109], [9.66, 9.555, 0.944], [1.686, 10.133, 6.982], [3.835, 3.347, 7.008], [11.096, 0.026, 2.922], [2.148, 5.44, 3.202], [5.644, 7.087, 5.732], [5.548, 1.49, 7.901], [5.174, 0.515, 1.343], [10.876, 2.352, 6.243], [7.295, 10.419, 8.08], [0.493, 5.002, 6.476], [3.009, 1.25, 11.1], [3.173, 8.028, 3.138], [10.269, 7.254, 11.303], [7.434, 3.524, 8.008], [5.941, 9.383, 4.281], [2.35, 0.36, 2.366], [7.313, 11.357, 10.86], [0.128, 4.781, 1.808], [5.829, 0.331, 3.785], [10.132, 0.016, 10.862], [8.281, 6.318, 7.296], [0.81, 2.423, 1.12], [5.562, 6.369, 0.243], [9.509, 2.39, 9.19], [10.819, 10.881, 5.747], [9.48, 7.274, 2.535], [2.711, 1.117, 7.695], [2.653, 6.458, 5.666], [1.011, 9.503, 4.022], [9.051, 3.938, 2.689], [7.256, 3.346, 11.025], [7.0, 10.018, 1.796], [6.68, 2.755, 4.688], [8.242, 1.216, 6.693], [8.107, 8.697, 5.599], [8.894, 9.208, 9.85], [3.127, 10.127, 0.367], [11.332, 6.26, 8.827], [4.626, 4.894, 4.197], [10.478, 7.27, 5.747], [7.277, 2.043, 2.065], [11.156, 2.544, 3.592], [9.071, 4.171, 5.611], [5.082, 10.738, 9.783], [0.554, 3.095, 8.462], [7.854, 6.129, 4.437], [4.315, 4.285, 10.313], [1.625, 6.308, 11.376], [1.656, 8.711, 9.95], [1.645, 0.821, 5.153], [8.712, 11.137, 4.117], [8.407, 5.497, 0.536]], "Te": [[2.468, 8.13, 11.488], [5.327, 10.432, 2.487], [1.875, 4.012, 1.699], [6.85, 9.814, 9.769], [5.734, 2.261, 3.146], [1.196, 6.519, 7.529], [9.219, 7.887, 6.966], [10.69, 3.827, 7.385], [10.47, 10.159, 3.979], [7.56, 1.674, 8.357], [4.992, 5.871, 2.107], [0.736, 0.282, 6.69], [2.858, 4.698, 4.819], [1.934, 0.047, 0.574], [10.47, 9.678, 10.753], [4.21, 1.458, 6.548], [4.742, 6.069, 10.061], [10.862, 2.315, 10.536], [8.679, 7.36, 0.869], [3.244, 10.199, 8.27], [1.325, 7.894, 3.109]]}}, "run_times": ["melt and quench on the learned potential PET-MAD-S 1.6 (with VASP's single points, to correct its pressure), 6 runs (98 atoms): 8,808 to 10,989 s each on 4 vCPUs (AMD EPYC).", "r²SCAN+rVV10 relaxation in VASP, 6 runs (98 atoms): 738 to 2,757 s each on 16 vCPUs (AMD EPYC, Intel Xeon).", "r²SCAN response to a field in VASP, 3 runs (98 atoms): 829 to 2,196 s each on 16 vCPUs (Intel Xeon).", "r²SCAN response to a field in VASP (again, by damped steps, as the Born charges had missed their sum rule), 2 runs (98 atoms): 1,150 to 5,029 s each on 16 vCPUs (AMD EPYC, Intel Xeon).", "r²SCAN+rVV10 force constants in VASP, 2 runs (98 atoms): 937 to 2,108 s each on 16 vCPUs (AMD EPYC, Intel Xeon).", "r²SCAN+rVV10 elastic constants in VASP, 6 runs (98 atoms): 1,737 to 4,041 s each on 16 vCPUs (AMD EPYC, Intel Xeon).", "HSE06 levels in VASP, 4 runs (98 atoms): 199 to 365 s each on 16 vCPUs (AMD EPYC, Intel Xeon).", "r²SCAN optical spectrum in VASP, 4 runs (98 atoms): 832 to 1,797 s each on 16 vCPUs (AMD EPYC, Intel Xeon).", "r²SCAN response to a field in VASP, with no result: 18,923 s on 16 vCPUs (AMD EPYC).", "r²SCAN response to a field in VASP (again, by damped steps, as the Born charges had missed their sum rule), with no result: 3,519 s on 16 vCPUs (AMD EPYC)."]}